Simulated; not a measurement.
{"formula": "Lu(SeO3)F", "space_group": "P2_1/m", "property": "point defect", "of": {"defect": "O vacancy", "site": ["O", "2e", 0.0809, 0.25, 0.4732]}, "method": {"name": "DD-RSH-CAM supercell at one k-point, with the atoms held where r²SCAN left them after a search in PBEsol, and corrected for its size", "program": "VASP 6.6.1, with our DFT code for the band gap and the permittivities, and pydefect 0.10.1 for the correction", "known_error": "Seven anion vacancies' levels were 0.2 eV from measured ones on average."}, "notes": ["Charges from +2 to −2 were calculated, in a supercell of 48 atoms whose images lie 9.5 Å apart. There, at one mean-value k-point, away from Γ, VASP relaxed twelve defect structures with PBEsol, and then, with r²SCAN, the best at each charge that the defect held. A relaxation stops, often at its first step in the second functional, once it is predicted to gain under 4 meV more in the first or 8 meV in the second, and that gain is counted. One that runs out of steps may have up to 50 meV left. The size correction (after Kumagai and Oba) uses a static permittivity of 4.9 to 10.1 by axis. Of two sites it is on the one that is lowest at a charge of +2, by 0.38 eV in PBEsol. Its other charges were started only there, and on another site its levels may differ.", "Only the nearest neighbours are listed, so longer bonds may be left out.", "In our tests on nine oxides of Zn, Cd or main-group metals, DD-RSH-CAM's gap was always wider than the measured one, by 0.7 eV on average. So this gap may be too wide, and levels may lie nearer one edge or both than is given.", "The remaining notes are on the crystal's structure and ground state.", "The gap in r²SCAN is typically 20 to 30% too narrow, by our tests."], "caution": "Some of these results are doubtful; see the notes after them.", "structure": {"cell": {"a": 4.304, "b": 6.89, "c": 6.485, "beta": 95.08}, "sites": [["Lu", "2e", 0.0382, 0.25, 0.129], ["Se", "2e", 0.8181, 0.25, 0.6472], ["O", "2e", 0.0809, 0.25, 0.4732], ["O", "4f", 0.0499, 0.5725, 0.1796], ["F", "2e", 0.5372, 0.25, 0.1368]], "relaxed_in": "r²SCAN", "starting_structure": "a calculated one from the Materials Project"}, "values": {"host_band_gap_eV": 7.49, "stable_charges": null, "transition_levels": [{"charges": "+2/+1", "above_valence_band_eV": 2.5, "below_conduction_band_eV": 4.99}, {"charges": "+1/0", "above_valence_band_eV": 3.37, "below_conduction_band_eV": 4.12}, {"charges": "0/-2", "above_valence_band_eV": null, "below_conduction_band_eV": null}]}, "ground_state": {"method": "r²SCAN", "program": "our DFT code", "energy_above_hull_meV_per_atom": 2, "magnetic_order": "none"}, "notes_on_the_results": {"notes": ["VASP then ran DD-RSH-CAM on five of the defect's structures and on the perfect cell, with the atoms held. Those are the states that were stable in r²SCAN or might become so, and the hybrid hasn't tested any other charge. The valence-band top is the perfect cell's highest level, moved by r²SCAN's step from its k-point to the true top, and the gap of 7.5 eV is DD-RSH-CAM's by our DFT code. DD-RSH-CAM's share of exact exchange falls from 100% at short range to 34% at long range, which is the inverse of the crystal's electronic permittivity, and is half way between at 0.4 Å.", "The study in r²SCAN has these doubts. At a charge of −2, but for the move of the conduction-band bottom to HSE06's, electrons are bound hardly more deeply than in the perfect crystal, if at all, and may lie on the host. So that charge isn't counted. Whether a charge more negative than 0 is stable isn't known, since that turns on an energy that this method can't give. The hybrid ran only on its structures, so a level beside a charge of −2 isn't settled here either.", "As the Fermi level rises through the gap, the defect's charge seems to go from +2 to +1, then 0, then −2. (+2/+1) lies 2.50 eV above the valence-band top and 4.99 eV below the conduction-band bottom. (+1/0) lies 3.37 eV above the valence-band top and 4.12 eV below the conduction-band bottom. (0/−2) isn't settled, and came out 6.09 eV above the valence-band top and 1.40 eV below the conduction-band bottom. It takes more than one electron at once (negative U), and there the charge −1 lies 0.25 eV higher.", "Counting from the valence-band top, the study from r²SCAN's energies, in HSE06's gap of 5.4 eV, has (+2/+1) at 1.27 eV; (+1/0) at 2.08 eV; (0/−2) at 4.35 eV. That puts (+2/+1) 4.14 eV, (+1/0) 3.33 eV and (0/−2) 1.06 eV below HSE06's conduction-band bottom. Not all of that study's levels are settled.", "At a charge of +2, one O atom nearby moves 1.1 Å towards the site, and then has 2 Se at 1.82 to 1.92 Å. At a charge of +1, with one unpaired electron and 58% of the atoms' spin on one Se, its nearest Se (at first 1.67 Å away) moves about 0.05 Å outwards. At a charge of 0, its nearest Se (at first 1.67 Å away) moves about 0.2 Å inwards. At a charge of −2, one Se atom nearby moves 1.8 Å, into the empty site, and then has 1 O at 1.85 Å.", "At a charge of +2, DD-RSH-CAM leaves a force of 3.6 eV/Å, net of any in the perfect cell, on an atom, so that state might gain up to some tenths of an eV by relaxing.", "Another form of this crystal is 1 meV per atom lower, so this one may be unstable to a distortion that this supercell can't hold."]}, "run_times": {"this_property": ["Our DFT code, r²SCAN DFPT permittivity and Born charges with their ground state (12 atoms, 48 k-points, further k-points of its own for the field's response): 8 s on 16 vCPUs (AMD EPYC).", "Our DFT code, RPA@r²SCAN dielectric matrix at one q-point with its ground state (12 atoms, 4 k-points, 799 empty bands, 150 eV screening cutoff): 28 s on 16 vCPUs (Intel Xeon).", "Our DFT code, DD-RSH-CAM single point (12 atoms, 36 k-points): 79 s on 16 vCPUs (Intel Xeon).", "Our DFT code, DD-RSH-CAM's screened stand-in single point with band energies (12 atoms, 36 k-points, bands at 2 k-points): 88 s on 16 vCPUs (Intel Xeon).", "Our DFT code, r²SCAN single point (12 atoms, 48 k-points): 7 s on 4 vCPUs (AMD EPYC).", "Our DFT code, HSE06 single point with band energies (12 atoms, 36 k-points, bands at 2 k-points): 46 s on 16 vCPUs (Intel Xeon).", "Our DFT code, r²SCAN single point with band energies (12 atoms, 112 k-points, bands at 4 k-points): 7 s on 4 vCPUs (AMD EPYC).", "Our DFT code, r²SCAN DFPT Γ-point phonons, permittivity and Born charges with their ground state (12 atoms, 48 k-points, further k-points of its own for the field's response): 30 s on 16 vCPUs (AMD EPYC).", "pydefect, finite-size charge corrections, 17 runs: 2 to 3 s each on 4 vCPUs (AMD EPYC), summing to 41 s.", "Its runs, timed or not, include those on the perfect crystal, and the semilocal search for the defect's structures."]}}